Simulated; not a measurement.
{"kind": "a ferroelectric domain wall in a random alloy", "material": "Al₀.₅₈₃Ga₀.₄₁₇N", "phase": "wurtzite (P6₃mc), whose non-polar parent has flat hexagonal layers. That phase is assumed, and needn't be the stable one, nor switch in practice", "condition": "on its own relaxed lattice", "wall": "180° wall on (21-30), an IDB* with a kink every 2½ cells, whose step moves those kinks", "method": "Plane-wave PAW DFT at 0 K, with no applied field and no zero-point energy, in the DFT code, whose builds are named with the runs below. The main method is r²SCAN+rVV10, on whose forces the structures were relaxed. The periodic cell has 216 sites and two walls, and is 28 Å long. It holds one random arrangement (number 1), with the guests spread evenly over the planes, and its lattice is the single domain's, relaxed in the host's shape. The wall's energy is the mean of four walls, from two cells in which the domains have changed places, so that the alloy's local preference for either domain cancels. One wall was then put at four places, 1.0 Å apart, which climbing elastic bands join. The learned potential PET-MAD proposed starts and steps. It relaxed 6 shaken copies of each single domain, 11 of each place of the wall and several starting paths for each band, and DFT tried the lowest. A copy of a single domain in which a row had reversed wasn't counted, though in a rich alloy one can be lower. The values in r²SCAN, PBEsol, LDA and HSE06 are single points on the main method's structures, stretched as each one's lattice of the pure host is, which tend to agree better than separate relaxations would. In a rich alloy the pure host's stretch leaves the other methods under stress. The DFT code's energies are on a shifted 2×2×1 k-mesh, at a cutoff of 540 eV (510 in HSE06). Its search for lower electronic states was on for each of those points, which were closed shells, without spin. Each step reverses only two columns, so its barrier goes by the few cations in those, and no mean is given.", "numerical_checks": "One arrangement in a small cell is only a sample. Along one series of AlScN the wall's energy strayed from a smooth trend by up to about 20%. Barriers hold only for the cell that is named, since in AlN eight lone defects' effects on one changed by 100% of their mean size, on average, in a cell of twice the area.", "series": ["The 180° wall on (21-30), an IDB* with a kink every 2½ cells, whose step moves those kinks, in AlN alloyed with Ga, in arrangement 1, changing the share of its Al that is replaced", "The 180° wall on (21-30), an IDB* with a kink every 2½ cells, whose step moves those kinks, in AlN with about 42% of its Al replaced, in arrangement 1, changing the guests"], "lab_check": "No measured barrier or binding energy was found, nor any directly measured wall energy, so those are unchecked. The main method met five of six marks on walls' structure and gap, which were set beforehand. At GaN's (10-10) wall one domain's Ga layers lie 7.5 pm along c from the other's N layers, against a measured 8 ± 1 (7% less), and the wall expands by 4.7 pm, against 0 ± 4, which is the miss (1.7% of the planes' spacing; Labat et al., doi:10.1021/acsnano.5b03857). That plane is lower than (11-20), as is seen. The gap there is unchanged within 0.4%, where luminescence suggests a fall of 0.55% (arXiv:1607.04036). That met its mark only barely, so small changes of a gap shouldn't be trusted. In GaN with 31% Sc, the steps between facing columns are 2% larger for the metals, and 15% smaller for N, than those imaged in a film that its authors modelled at that share (arXiv:2312.08645).", "wall_energy_mJ_per_m2": {"r²SCAN+rVV10": 342, "r²SCAN": 325, "PBEsol": 327, "LDA": 347, "HSE06": 323}, "agreement": "The methods agree on the sign of the wall's energy, and span 7% of the largest value.", "frame": "The wall lies in the xy plane, with the domain A above it and B below, and a step moves it upwards, so that B grows. From the non-polar parent, A's cations are shifted against its anions towards +x, and B's towards −x, and at a 90° wall both towards +z as well. A row is a line of atoms along x.", "steps": [{"band": 1, "cations_in_the_rows_that_reverse": {"Al": 2, "Ga": 2}, "barrier_upwards_and_downwards_eV": {"r²SCAN+rVV10": [1.033, 1.012], "r²SCAN": [1.033, 1.012], "PBEsol": [0.955, 0.936], "LDA": [0.992, 0.972], "HSE06": [1.023, 1.005]}}, {"band": 2, "cations_in_the_rows_that_reverse": {"Al": 2, "Ga": 2}, "barrier_upwards_and_downwards_eV": {"r²SCAN+rVV10": [1.097, 1.107], "r²SCAN": [1.099, 1.108], "PBEsol": [1.015, 1.021], "LDA": [1.057, 1.057], "HSE06": [1.091, 1.1]}}, {"band": 3, "cations_in_the_rows_that_reverse": {"Al": 2, "Ga": 2}, "barrier_upwards_and_downwards_eV": {"r²SCAN+rVV10": [1.241, 1.25], "r²SCAN": [1.245, 1.254], "PBEsol": [1.144, 1.152], "LDA": [1.184, 1.193], "HSE06": [1.229, 1.235]}}], "in_r²SCAN+rVV10": {"lattice_Å": {"a": 3.132, "c": 5.066}, "shift_between_the_domains_as_a_share_of_the_pure_host's": 1.043, "wall's_area_in_the_cell_Å2": 84.0, "pure_host's_wall_energy_mJ_per_m2": 292, "bonds_and_charges": {"about": "An ion's neighbours are the counter-ions within 1.27 times the mean of its three shortest bonds.", "in_a_single_domain": {"Al": {"ions_by_number_of_neighbours": {"4": 63}, "shortest_mean_longest_bond_Å": [1.873, 1.892, 1.913], "least_and_most_Bader_charge": [2.5, 2.5]}, "N": {"least_and_most_Bader_charge": [-2.5, -1.68]}, "Ga": {"ions_by_number_of_neighbours": {"4": 45}, "shortest_mean_longest_bond_Å": [1.927, 1.942, 1.962], "least_and_most_Bader_charge": [1.65, 1.67]}}, "within_2.9_Å_of_the_walls": {"Al": {"ions_by_number_of_neighbours": {"4": 28}, "shortest_mean_longest_bond_Å": [1.848, 1.886, 1.925], "least_and_most_Bader_charge": [2.5, 2.5]}, "N": {"least_and_most_Bader_charge": [-2.5, -1.68]}, "Ga": {"ions_by_number_of_neighbours": {"4": 20}, "shortest_mean_longest_bond_Å": [1.892, 1.935, 1.997], "least_and_most_Bader_charge": [1.66, 1.69]}}}}, "gap_on_the_k-mesh,_which_misses_Γ,_in_a_single_domain_and_with_the_walls_eV": {"r²SCAN+rVV10": [4.53, 4.46], "HSE06": [5.39, 5.32]}, "structure_in_r²SCAN+rVV10": {"about": "The atoms within 2.9 Å of the plane where the domains were joined, in Å.", "cell": [[10.132, 0.0, 0.0], [0.0, 8.287, 0.0], [0.013, 2.956, 27.77]], "atoms": ["Al -0.453 2.372 -2.746", "N 2.677 2.400 -2.809", "Ga 4.626 2.383 -2.782", "N 7.783 2.381 -2.779", "Al 2.074 4.137 -2.422", "N 0.182 4.114 -2.376", "Al 7.170 4.138 -2.412", "N 5.286 4.169 -2.450", "Al -0.482 7.704 -1.698", "N 2.716 7.697 -1.733", "Ga 4.645 7.696 -1.730", "N 7.761 7.692 -1.741", "Ga 2.079 1.182 -1.451", "N 0.082 1.175 -1.409", "Al 7.201 1.180 -1.446", "N 5.287 1.185 -1.447", "Al -0.449 4.763 -0.725", "N 2.686 4.724 -0.764", "Ga 4.667 4.770 -0.737", "N 7.764 4.752 -0.738", "Ga 2.084 6.484 -0.396", "N 0.091 6.510 -0.371", "Al 7.186 6.495 -0.396", "N 5.275 6.526 -0.348", "Al 0.232 1.792 0.374", "N 2.140 1.770 0.384", "Ga 5.347 1.784 0.391", "N 7.323 1.803 0.331", "Ga 2.780 3.515 0.743", "N -0.354 3.527 0.695", "Al 7.864 3.537 0.717", "N 4.755 3.550 0.768", "Al 0.240 7.112 1.413", "N 2.150 7.096 1.431", "Al 5.370 7.101 1.433", "N 7.277 7.074 1.401", "Ga 2.820 0.576 1.722", "N -0.314 0.584 1.699", "Ga 7.883 0.586 1.721", "N 4.767 0.555 1.765", "Ga 0.257 4.148 2.417", "N 2.198 4.118 2.468", "Al 5.366 4.141 2.430", "N 7.265 4.139 2.407", "Ga 2.841 5.912 2.759", "N -0.387 5.947 2.729", "Al 7.861 5.913 2.744", "N 4.791 5.911 2.764"]}, "run_times": ["r²SCAN+rVV10 relaxation of the unit cell, with starts or steps proposed by the learned potential PET-MAD, and its Berry phases (4 atoms): 26 s on 8 vCPUs (AMD EPYC).", "r²SCAN+rVV10 relaxations and elastic bands of a clean wall in the DFT code, with starts or steps proposed by the learned potential PET-MAD (108 atoms): 710 s on 8 vCPUs (AMD EPYC).", "r²SCAN+rVV10 single points, with a search for lower electronic states (108 atoms): 142 s on 8 vCPUs (AMD EPYC).", "r²SCAN+rVV10 relaxations of the alloy's two single domains, in the DFT code, with starts or steps proposed by the learned potential PET-MAD (216 atoms): 334 s on 8 vCPUs (AMD EPYC).", "r²SCAN+rVV10 relaxations of the alloy with the wall at one place, in the DFT code, with starts or steps proposed by the learned potential PET-MAD, 5 runs (216 atoms): 235 to 252 s each on 8 vCPUs (AMD EPYC).", "r²SCAN+rVV10 elastic bands of one step of the wall, in the DFT code, with starts or steps proposed by the learned potential PET-MAD, 3 runs (216 atoms): 1,160 to 1,310 s each on 8 vCPUs (AMD EPYC).", "r²SCAN+rVV10 single points, with a search for lower electronic states (216 atoms): 421 s on 16 vCPUs (AMD EPYC).", "r²SCAN relaxation of the unit cell, with starts or steps proposed by the learned potential PET-MAD, and its Berry phases (4 atoms): 22 s on 8 vCPUs (AMD EPYC).", "r²SCAN single points, with a search for lower electronic states (216 atoms): 347 s on 16 vCPUs (AMD EPYC).", "PBEsol relaxation of the unit cell, with starts or steps proposed by the learned potential PET-MAD, and its Berry phases (4 atoms): 20 s on 8 vCPUs (AMD EPYC).", "PBEsol single points, with a search for lower electronic states (216 atoms): 242 s on 16 vCPUs (AMD EPYC).", "LDA relaxation of the unit cell, with starts or steps proposed by the learned potential PET-MAD, and its Berry phases (4 atoms): 17 s on 8 vCPUs (AMD EPYC).", "LDA single points, with a search for lower electronic states (216 atoms): 231 s on 16 vCPUs (AMD EPYC).", "HSE06 relaxation of the unit cell, with starts or steps proposed by the learned potential PET-MAD (4 atoms): 19 s on 8 vCPUs (AMD EPYC).", "HSE06 single points, with a search for lower electronic states (216 atoms): 156 s on one H200."]}